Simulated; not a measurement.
{"formula": "Ca3YNi8", "space_group": "R3m", "property": "magnetocrystalline anisotropy and orbital moments", "method": {"name": "r²SCAN with spin–orbit coupling, in the projected form, by second variation, summed by tetrahedra, without the spins' canting", "program": "dft", "known_error": "On 20 ferromagnetic metals in our tests, given their measured structures and orders, it had the measured easy direction for 16 and the anisotropy constant within a factor of two for 10, but another order can reverse its sign. r²SCAN has no unique form for spins that can tilt. On 60 random magnets with small cells, in the DFT code but with smearing, older PAW data and coarser k-meshes, the spin–orbit part in its multicollinear form, which we trust less, differed from the projected form's by a median of 21%, and had the other sign for 6."}, "notes": ["The anisotropy is for 0 K, and includes the dipolar energy. We haven't tested the orbital moments against measurements.", "An element's sites are numbered as they come in the structure."], "caution": "Some of these results are doubtful; see the notes after them.", "structure": {"cell": {"a": 5.035, "c": 24.662}, "sites": [["Ca", "3a", 0, 0, 0], ["Ca", "3a", 0, 0, 0.1237], ["Ca", "3a", 0, 0, 0.4955], ["Y", "3a", 0, 0, 0.6219], ["Ni", "3a", 0, 0, 0.3102], ["Ni", "3a", 0, 0, 0.8102], ["Ni", "9b", 0.1652, 0.8348, 0.8947], ["Ni", "9b", 0.1681, 0.8319, 0.3924]], "relaxed_in": "r²SCAN", "starting_structure": "a calculated one from the Alexandria database"}, "values": {"anisotropy_constant_MJ_per_m3": 0.0049, "anisotropy_energy_meV_per_magnetic_atom": 0.0007, "easy_axis": "c", "direction_is_clear_of_the_k_point_error": false, "spin_magnetisation_T": 0.09, "orbital_moments_μB": {"spins along c": {"Ni1": 0.015, "Ni2": 0.015, "Ni3": 0.018, "Ni4": 0.021}, "spins along a": {"Ni1": 0.02, "Ni2": 0.021, "Ni3": 0.017, "Ni4": 0.019}}}, "ground_state": {"method": "r²SCAN", "program": "dft", "energy_above_hull_meV_per_atom": 22, "magnetic_order": "ferromagnetic", "kind_of_order_is_decided_in_this_method": false}, "notes_on_the_results": {"notes": ["Spin–orbit coupling is added to the collinear state by second variation. In r²SCAN the spin moments within atomic spheres are Y −0.04, Ni1 0.22, Ni2 0.22, Ni3 0.21, Ni4 0.24 μB.", "The easy axis comes out as c. Spins at right angles to it, along a, cost 0.0007 meV per magnetic atom more, so K = 0.0049 MJ/m³, to within about 0.0083 from the k-points and how they are summed. K is too near its error, so which direction is easier isn't settled.", "In meV per magnetic atom, the energy along a less that along c is made of +0.0002 from spin–orbit coupling in second variation with smearing, +0.0005 from removing the smearing and +0.0000 from the dipolar fields between the atoms (without a sample's shape). Half the change in each element's spin–orbit energy is Ca +0.0000, Y +0.0000, Ni +0.0002. That splits what two elements cause together equally between them, and would add up to the first part if second order were exact. The shares leave out what removing the smearing adds, so they are at best a rough guide to which element causes the anisotropy.", "Orbital moments are means over a site's atoms, projected on orthogonalised (Löwdin) atomic orbitals, in second variation, and positive where parallel to the atom's spin.", "The anisotropy field 2|K|/M would be 0.138 T and the hardness 0.87, but no field, magnetic hardness or energy product is given as a value, since K's sign isn't settled.", "The dipolar part is summed over the spin density of the run without spin–orbit coupling. It leaves out each atom's field on itself, taking an atom to be all the points that lie nearest to it.", "In its projected form, r²SCAN sees the spin density only along the direction that is being tested, so a tilt of the spins away from that direction has no exchange field. Symmetry lets the spins cant when they lie along some of these directions. The projected form leaves out the energy of that canting, which can exceed the whole anisotropy, and reverse its sign.", "The finest k-mesh has 2,048 points. The directions' energies are summed on it by tetrahedra, which have no smearing but converge more slowly with the k-mesh. The density, the spin and orbital moments and the elements' shares have a Gaussian smearing of 0.1 eV. The PAW data and the cutoff, of 528 eV, are the defaults of the DFT code.", "The remaining notes are on the crystal's structure and ground state.", "The magnetic order is undecided, since the lowest states are too close to rank with confidence. DFT often gives a metal weak moments that the real one lacks, so this one's may not be real."]}, "run_times": {"this_property": ["r²SCAN single point (12 atoms, 256 k-points, spin-polarised): 51 s on 4 vCPUs (Intel Xeon).", "NumPy and SciPy, dipolar sum over the spin density: 7 s on 4 vCPUs (Intel Xeon).", "r²SCAN single point with force-theorem magnetic anisotropy, continued from the converged state (12 atoms, 256 k-points, 2,048-point k-mesh for the non-self-consistent bands, spin-polarised): 7.9 min on 4 vCPUs (Intel Xeon).", "Together these used 35 vCPU-minutes."]}}